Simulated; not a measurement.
{"formula": "ZnBeSi2N4", "space_group": "I-4", "property": "doping limits", "method": {"name": "r²SCAN supercells of the charged native defects, at one k-point, corrected for their size, and set against HSE06's band edges", "program": "VASP 6.6.1, with our DFT code for the band edges and the permittivity, and pydefect 0.10.1 for the correction", "known_error": "Where two crystals' limits differed by 0.75 eV or more, the one with the lower value had reached the higher measured carrier density in 26 of 26 p-type pairs, mostly against three oxides, and 36 of 47 n-type ones, and in wide gaps the limits can be too hopeful by 0.7 eV or more."}, "notes": ["The limits are from vacancies of Zn, Be, Si and N; interstitial Zn, Be, Si and N; the antisites N on Zn, N on Be, N on Si, Zn on N, Be on N, Si on N, Si on Zn, Si on Be, Zn on Si and Be on Si. Net charges are in brackets, with any spin. With its electrons paired, each is taken at its usual charges, or, if it has none, at growing charges of both signs, up to one that is too great for it, and beyond 4 only as far as its ions' full charges lead. Unpaired electrons are tried where one of those states has a level for them. A listed state needn't be the defect's stable one anywhere in the gap, and at a high charge may include carriers that the host traps beside it. The supercell has 96 atoms, and its images lie 9.9 Å apart. There, at one mean-value k-point, away from Γ, VASP relaxed 159 defect structures with PBEsol, and then, with r²SCAN, each defect's best at each charge that it held. A relaxation stops, often at its first step in the second functional, once it is predicted to gain under 4 meV more in the first or 8 meV in the second, and that gain is counted. One that runs out of steps may have up to 50 meV left. The size correction (after Kumagai and Oba) uses a static permittivity of 8.7 to 9.1 by axis.", "A limit is the Fermi level at which the first of these native defects costs nothing, and says nothing of whether a dopant dissolves or is shallow.", "The remaining notes are on the crystal's structure and ground state.", "The gap in r²SCAN is typically 20 to 30% too narrow, by our tests."], "structure": {"cell": {"a": 4.24, "c": 8.256}, "sites": [["Zn", "2a", 0, 0, 0], ["Be", "2c", 0, 0.5, 0.25], ["Si", "2b", 0, 0, 0.5], ["Si", "2d", 0, 0.5, 0.75], ["N", "8g", 0.219, 0.2311, 0.6336]], "relaxed_in": "r²SCAN", "starting_structure": "a calculated one from the Open Quantum Materials Database"}, "values": {"host_band_gap_eV": 4.79, "p_type_limit_above_valence_band_eV": 2.02, "n_type_limit_below_conduction_band_eV": 0.55, "growth_for_these_limits": "the best for each doping"}, "ground_state": {"method": "r²SCAN", "program": "our DFT code", "energy_above_hull_meV_per_atom": 51, "magnetic_order": "none"}, "notes_on_the_results": {"notes": ["Aligned by the mean electrostatic potential, HSE06's valence-band top lies 0.75 eV below r²SCAN's, and its conduction-band bottom 0.01 eV below r²SCAN's, whose gap is 4.04 eV with the supercell's settings. The chemical potentials are bounded by the crystal's competing phases, calculated in our DFT code with r²SCAN at 0 K, and by N₂ at 1000 K and 1 bar, with free energies from CODATA and the NIST-JANAF tables. Any lower form of its own formula is ignored. These energies put the crystal 51 meV per atom above its competing phases of other formulas, so it is taken as level with them, which narrows the chemical potentials' range or fixes them. No growth is in equilibrium with so unstable a crystal. Its own atoms' chemical potentials are on average 0.05 eV higher than those that are used, and one element's may be many times that, which could shift a limit either way.", "p-type limit: 2.02 eV, counted from the valence-band top into the gap. With the Fermi level there, Si on Zn (2+) costs nothing. This is with chemical potentials, counted from the elements at 0 K, of 0.00 eV for Zn, −1.73 eV for Be, −1.81 eV for Si and −1.03 eV for N, in equilibrium with N₂ gas at 1000 K and 1 bar, elemental Zn, solid BeSiN₂ from the Materials Project and solid ZnSiN₂ from the Materials Project.", "In that growth, with the Fermi level at the valence-band top, the formation energies, in the order in which the donors would pin it, are −4.04 eV for Si on Zn (2+), −3.59 eV for Si on Be (2+), −1.96 eV for interstitial Be (2+), −0.99 eV for interstitial Zn (2+), −0.95 eV for the N vacancy (3+), −0.27 eV for the N vacancy (2+, spin 1/2), −0.43 eV for interstitial Si (4+), −0.08 eV for Be on N (3+), 0.26 eV for Be on N (4+, spin 1/2), 0.24 eV for Zn on N (3+), 0.70 eV for Be on N (5+), 0.83 eV for Zn on N (4+, spin 1/2), 1.70 eV for Zn on N (5+), 0.39 eV for the N vacancy (+), 2.14 eV for Si on N (5+), 2.69 eV for Si on N (4+, spin 1/2), 2.07 eV for interstitial Si (3+, spin 1/2), 1.03 eV for Si on Be (+, spin 1/2), 3.14 eV for interstitial N (3+), 2.17 eV for Be on N (2+, spin 1/2), 2.18 eV for Zn on N (2+, spin 1/2), 3.50 eV for Si on N (3+), 4.53 eV for N on Zn (3+), 3.05 eV for interstitial N (2+, spin 1/2), 5.33 eV for N on Be (3+), 7.07 eV for N on Si (3+), 4.78 eV for N on Zn (2+, spin 1/2), 4.87 eV for Si on N (2+, spin 1/2), 5.34 eV for N on Si (2+, spin 1/2), 5.54 eV for N on Be (2+, spin 1/2), 4.24 eV for interstitial N (+), 4.80 eV for Zn on N (+), 5.08 eV for Be on N (+), 6.04 eV for N on Si (+), 6.15 eV for N on Zn (+), 6.35 eV for N on Be (+) and 6.55 eV for Si on N (+). Where a defect costs more at a greater charge, by these energies it never takes that charge with the Fermi level in the gap. Si on Zn (2+) has 4 N at 1.77 Å, where Zn had 4 N at 1.98 Å.", "n-type limit: 0.55 eV, counted from the conduction-band bottom into the gap. With the Fermi level there, Be on Si (2−) costs nothing. This is with chemical potentials, counted from the elements at 0 K, of 0.00 eV for Zn, −1.73 eV for Be, −1.24 eV for Si and −1.31 eV for N, in equilibrium with elemental Zn, solid BeSiN₂ from the Materials Project, solid ZnSiN₂ from the Materials Project and solid Si₃N₄ from the Materials Project.", "In that growth, with the Fermi level at the conduction-band bottom, the formation energies, in the order in which the acceptors would pin it, are −1.10 eV for Be on Si (2−), −0.91 eV for Zn on Si (2−), −0.90 eV for the Be vacancy (2−), −0.69 eV for the Zn vacancy (2−), 2.06 eV for the Si vacancy (4−), 2.94 eV for the Si vacancy (3−, spin 1/2), 4.99 eV for N on Zn (3−), 1.66 eV for Zn on Si (−, spin 1/2), 5.25 eV for the N vacancy (3−), 8.91 eV for N on Si (5−), 1.87 eV for the Be vacancy (−, spin 1/2), 1.91 eV for Be on Si (−, spin 1/2), 5.74 eV for N on Be (3−), 5.81 eV for interstitial N (3−), 7.79 eV for N on Si (4−, spin 1/2), 2.01 eV for the Zn vacancy (−, spin 1/2), 4.18 eV for the N vacancy (2−, spin 1/2), 7.12 eV for N on Si (3−), 5.33 eV for N on Zn (2−, spin 1/2), 5.46 eV for N on Be (2−, spin 1/2), 5.86 eV for interstitial N (2−, spin 1/2), 8.79 eV for Be on N (3−), 9.49 eV for Zn on N (3−), 7.02 eV for N on Si (2−, spin 1/2), 3.56 eV for the N vacancy (−), 7.94 eV for Be on N (2−, spin 1/2), 8.42 eV for Zn on N (2−, spin 1/2), 4.52 eV for interstitial N (−), 6.73 eV for Si on N (−), 6.75 eV for N on Be (−), 6.94 eV for N on Zn (−), 7.65 eV for Be on N (−), 7.87 eV for Zn on N (−) and 8.30 eV for N on Si (−). Where a defect costs more at a greater charge, by these energies it never takes that charge with the Fermi level in the gap. Be on Si (2−) has 4 N at 1.79 Å, where Si had 4 N at 1.76 Å.", "HSE06 often falls short in a gap this wide. DD-RSH-CAM, a hybrid whose exact exchange follows the crystal's screening in r²SCAN, puts the band edges 5.6 eV apart, by our DFT code and without spin–orbit coupling. With its edges in place of HSE06's, the same defects would give a p-type limit of 2.57 eV and an n-type limit of 0.82 eV. In our tests on four oxides and nitrides, published n-type limits lay within about 0.2 eV of DD-RSH-CAM's, and three p-type ones between the two hybrids'.", "Interstitial Zn (3+), Si on N (7+) and Si on N (6+) are left out, since each doesn't hold that charge here, and takes electrons from the valence band or from distant atoms. N on Zn (5−), N on Zn (4−), N on Be (5−), N on Be (4−), N on Si (7−), N on Si (6−), Si on N (3−) and Si on N (2−) are left out, since each doesn't hold that charge here, and gives electrons to the conduction band or to distant atoms. Whether a defect holds a charge was tested only in PBEsol or r²SCAN, so a state that is left out might be held with the Fermi level between r²SCAN's band edge and HSE06's. A hole or an electron in a wide orbital that is made of a band's own states is taken to move with that band's edge from r²SCAN to HSE06. The formation energies above include that change, which is 1.50 eV for N on Si (3+) and −0.01 eV for Si on Be (+, spin 1/2)."]}, "run_times": {"this_property": ["Our DFT code, r²SCAN single point (8 atoms, 128 k-points): 6 s on 4 vCPUs (Intel Xeon Platinum 8259CL).", "Our DFT code, HSE06 single point with band energies (8 atoms, 75 k-points, bands at 3 k-points): 19 s on 16 vCPUs (AMD EPYC).", "Our DFT code, r²SCAN single point with band energies (8 atoms, 245 k-points, bands at 4 k-points): 7 s on 4 vCPUs (AMD EPYC).", "Our DFT code, r²SCAN DFPT Γ-point phonons, permittivity and Born charges with their ground state (8 atoms, 128 k-points, further k-points of its own for the field's response): 12 s on 16 vCPUs (AMD EPYC).", "pydefect, finite-size charge corrections, 230 runs: 2 to 4 s each on 4 vCPUs, summing to 8.9 min.", "Our DFT code, r²SCAN DFPT permittivity and Born charges with their ground state (8 atoms, 128 k-points, further k-points of its own for the field's response): 13 s on 4 vCPUs (AMD EPYC).", "Our DFT code, RPA@r²SCAN dielectric matrix at one q-point with its ground state (8 atoms, 9 k-points, 666 empty bands, 150 eV screening cutoff): 22 s on 4 vCPUs (Intel Xeon).", "Our DFT code, DD-RSH-CAM single point (8 atoms, 75 k-points): 11 s on 16 vCPUs (AMD EPYC).", "Our DFT code, DD-RSH-CAM's screened stand-in single point with band energies (8 atoms, 75 k-points, bands at 3 k-points): 25 s on 16 vCPUs (AMD EPYC).", "Its runs, timed or not, include those on the perfect crystal, and any on an element, but not those behind its hull of competing phases."]}}